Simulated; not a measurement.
{"property": "binding of a point defect to a dislocation", "host": "BAs", "host_structure": "zinc-blende", "dislocation": "30° Shockley partial", "burgers_vector": "1/6⟨112⟩, 1.95 Å long", "line": "⟨110⟩", "glide_plane": "{111}", "core": "As core", "form": "glide set, with its core atoms paired along the line", "defect": "Zn in place of B", "series": ["Substitutes for B, and its vacancy, at the 30° Shockley partial (As core) in BAs, by defect", "Zn in place of B at the dislocations of BAs, by dislocation"], "definition": "The defect's energy in the perfect crystal less that at its best place found at the core, each over the same cell without it, so that a positive value means attraction. The defect is defined by the atoms added and removed, and may take any shape. The main value has the Fermi level at the middle of each method's own gap, and on each side the charge that HSE06 makes stable there, among those found. The cores' own bands keep their filling.", "cell": "A periodic cell of 576 atoms, 13.5 Å long along the line, has two straight dislocations of opposite sign, joined by a ribbon of intrinsic stacking fault. Each lies 16 Å from the nearest other, and the cell was strained to cancel its mean stress, except along the line. The two cores are chemically unlike, and can carry opposite charges, which shifts each one's electrostatic potential. One dislocation takes the defect.", "method": "Plane-wave PAW DFT in our DFT code, at 0 K, with no vibrations or spin–orbit coupling. Every run has a cutoff of 330 eV (the middle of its fade, and below the program's default for many elements), with our DFT code's larger frozen core for As, and Gaussian smearing of 0.01 eV. r²SCAN relaxed the structures, at its own lattice. The values in HSE06 and a dielectric-dependent r²SCAN hybrid (10.7% exact exchange, which is 1/ε∞ in r²SCAN) are single points on those. Each supercell's energy follows our DFT code's search for lower electronic states, magnetic ones included. The reference is a perfect supercell of 576 atoms with the same length along the line. Forces are under 0.02 eV/Å, at the k-point (¼, ¼, ¼). Charged cells have Kumagai and Oba's correction, with r²SCAN's static permittivity (a mean of 9.4), and the two cells are aligned by the potential at the atoms farthest from the cores. A charge counts only where our own test finds its carriers bound to the defect, and not spread through the cell or along a core. A carrier that only a hybrid's own relaxation would trap is missed.", "search": "At the core the learned potential PET-MAD made 68 relaxations, from unlike sites and from random leaps. At each charge of the main search another learned potential relaxed 48 starts. DFT relaxed 11 structures: the lowest of those and some sites picked for their strain or bonding, and at other charges its own lowest and some with a bond opened. The perfect crystal was searched likewise, with 3 in DFT.", "known_errors": "This kind of calculation missed its small check against measurements. In Si, r²SCAN binds neutral O 44% and neutral B 90% more strongly than measured, and neutral Au 53% more weakly, though measurements average over sites. A weaker check of sites, mostly against images of nitride alloys, passed with 9 of 10: in eight cases in GaN, AlN and diamond (four from one experiment) r²SCAN puts the solute on the observed side of the core, as its size alone would, and in GaN it picks the dislocation that gathers more Al, but not the one that gathers more Mg. Binding energies in other hosts, and the charge levels, are unchecked. In 15 repeats, a cell with 1.8 times the atoms changed r²SCAN's binding by 0.025 eV (3%) on average, and by up to 0.08 eV (20%) for a charged dopant in GaAs. In 5, a longer line changed it by 0.016 eV (1%) on average. In 29 random cases, two searches from different seeds, one twice as wide and neither with exchanges of atoms, gave main values within 0.05 eV in 25. For a vacancy and an interstitial in SiC they differed by 0.6 and 0.7 eV (19 and 66%). In 6 cases the energy at some charge differed by over 0.1 eV, so the other charges and the levels are less sure. On 67 bindings in 14 semiconductors, r²SCAN in VASP differed by 0.024 eV (2%) on average, and at most by 0.18 eV (43%), for Cu in InP. That leaves out five in which VASP ended in another spin state, and those in which it gave no value. In 58 tests of r²SCAN, PBEsol and RPBE on small cells, these settings gave forces within 0.5% of those at 600 eV with the default cores.", "doubts": ["A charged defect's binding here includes the electrostatic potential of a charged line, which depends on the distance to the other core, and in a real crystal on its screening.", "Some of these results are doubtful; see the notes after them."], "charge": {"at_the_core": -1, "in_the_perfect_crystal": -1}, "binding_energy_eV": {"r²SCAN": 1.15, "HSE06": 1.22, "dielectric-dependent r²SCAN hybrid": 1.19}, "agreement": "All find attraction. They span 0.07 eV, or 6% of their mean size.", "by_charge": {"+1": {"r²SCAN at the core": "leaves holes in a band", "r²SCAN in the perfect crystal": "leaves holes in a band"}, "0": {"r²SCAN at the core": "leaves holes in a band", "r²SCAN in the perfect crystal": "leaves holes in a band"}, "−1": {"r²SCAN at the core": "4 As at 2.28–2.34 Å, 0.0 μB", "r²SCAN in the perfect crystal": "4 As at 2.26–2.27 Å, 0.0 μB", "binding_eV": {"r²SCAN": 1.15, "HSE06": 1.22}}}, "charge_levels": {"about": "Transitions between the charges that count, in eV above the perfect crystal's valence edge, so with no shallow, hydrogen-like ones. HSE06 has only the charges that r²SCAN makes stable, or nearly so, in or near its gap, at the core or in the crystal. The core's are given only within the window in which the clean core stays neutral, as judged by the clean array's bands and by opening a bond to trap two carriers.", "r²SCAN": {"crystal's_gap": 1.4, "in_the_perfect_crystal": "none found", "window": [0.11, 0.7], "at_the_core": "none found", "binding_eV_with_the_Fermi_level_at_the_window's_ends": [1.15, 1.15]}, "HSE06": {"crystal's_gap": 1.84, "in_the_perfect_crystal": "none found", "window": [0.12, 1.16], "at_the_core": "none found", "binding_eV_with_the_Fermi_level_at_the_window's_ends": [1.22, 1.22]}}, "by_place": {"about": "r²SCAN's binding at each unlike place that it relaxed, with the charge −1 there and in the perfect crystal.", "columns": ["x from the core's middle (Å)", "y", "the clean site's volume (% over the crystal's)", "nearest atoms", "binding (eV)"], "rows": [[0.4, 2.7, 6.0, "4 As at 2.28–2.34 Å", 1.15], [0.4, 2.7, 6.9, "4 As at 2.28–2.33 Å", 1.15], [-1.8, 0.1, 6.4, "4 As at 2.28–2.34 Å", 1.03], [1.6, 0.0, 6.2, "4 As at 2.27–2.33 Å", 0.96], [-6.9, -8.3, 0.0, "4 As at 2.26–2.27 Å", 0.02, "between the dislocations"], [0.9, -5.7, -3.1, "4 As at 2.24–2.25 Å", -0.39]]}, "structures_in_r²SCAN": {"about": "Of the main states. Atoms are given in Å from the guest, with z along the line, and at the core y normal to {111}. The crystal's nearest neighbours are 2.07 Å apart. A Löwdin charge depends on its basis, and suits only a comparison of the two places.", "clean_core": {"period_ang": 6.77, "in_6.77_ang_of_line": {"rings_of_3_4_5_or_7_atoms": {"5": 3}, "atoms_without_their_four_usual_neighbours": {"As bonded to 1 As and 3 B": 2}}, "shortest_and_longest_bonds_ang": {"B–As": [2.01, 2.19], "As–As": [2.6, 2.6]}, "least_and_greatest_bond_angle_deg": [93, 125]}, "at_the_core": {"ang_from_the_core's_middle": 2.7, "side": "away from the extra half-plane (stretched)", "clean_site's_Voronoi_volume_percent_over_the_crystal's": 6.0, "clean_site's_neighbours": {"As": 4}, "electron's_potential_energy_at_the_clean_site_over_the_far_atoms'_eV": -0.57, "nearest_atoms": "4 As at 2.28–2.34 Å", "ang_off_its_site": 0.12, "host_atoms_that_moved_over_0.3_bonds": 0, "Lowdin_charge_e": 1.28, "moment_added_to_the_cell_muB": 0.0, "charge_correction_eV": 0.1, "atoms": ["Zn 0.00 0.00 0.00", "As 1.19 -0.68 -1.81", "As 0.05 2.31 -0.15", "As -2.18 -0.67 -0.48", "As 1.25 -0.72 1.84", "B -3.02 0.10 1.25", "B 1.30 -2.71 -1.36", "B 0.10 0.01 3.33", "B -0.94 2.92 1.51", "B 0.08 0.02 -3.51", "B 3.11 0.08 -1.66", "B 2.04 2.91 -0.05", "As -1.95 -0.61 2.93", "B -0.94 2.91 -1.89", "B 3.15 0.08 1.80", "As -0.49 -3.53 -0.68", "B -2.35 -2.71 -0.75", "B 1.43 -2.74 2.05"]}, "in_the_perfect_crystal": {"nearest_atoms": "4 As at 2.26–2.27 Å", "ang_off_its_site": 0.0, "host_atoms_that_moved_over_0.3_bonds": 0, "Lowdin_charge_e": 1.3, "moment_added_to_the_cell_muB": 0.0, "charge_correction_eV": 0.1, "atoms": ["Zn 0.00 0.00 0.00", "As 1.07 -0.76 1.84", "As 1.07 -0.76 -1.84", "As 0.00 2.27 0.00", "As -2.14 -0.76 0.00", "B 0.02 -0.02 -3.43", "B 0.02 -0.01 3.43", "B -2.99 -0.01 -1.71", "B -2.99 -0.01 1.71", "B -0.98 2.82 -1.71", "B -0.98 2.82 1.71", "B 1.97 2.82 0.00", "B -2.00 -2.80 0.00", "B 2.98 -0.01 -1.73", "B 2.98 -0.01 1.73", "B 1.01 -2.80 -1.73", "B 1.01 -2.80 1.73"]}}, "notes_on_the_results": {"doubts": ["In r²SCAN the clean cell would itself take up charge at that Fermi level, so the neutral line isn't the true reference there."]}, "run_times": ["r²SCAN relaxation of the host alone in the dipole's cell, with a search for lower electronic states, in our DFT code (576 atoms): 33 s on one H100.", "a search of a defect's sites and shapes, with the learned potential PET-MAD, 2 runs (576 atoms): 215 to 272 s each on 16 vCPUs (AMD EPYC, Intel Xeon).", "r²SCAN relaxation of the defect in the dipole's cell, with a search for lower electronic states, in our DFT code, 11 runs (576 atoms): 21 to 46 s each on one H100.", "relaxations with a learned potential, and not DFT, 6 runs (576 atoms): 4 to 8 s each on one shared H100.", "HSE06 single point of the defect in the dipole's cell, with a search for lower electronic states, in our DFT code (576 atoms): 36 s on one H100.", "HSE06 single point of the host alone in the dipole's cell, with a search for lower electronic states, in our DFT code (576 atoms): 39 s on one H100.", "r²SCAN relaxation of carriers that the clean core traps, in the dipole's cell, with a search for lower electronic states, in our DFT code, 2 runs (576 atoms): 25 to 28 s each on one H100.", "HSE06 single point of carriers that the clean core traps, in the dipole's cell, with a search for lower electronic states, in our DFT code (576 atoms): 38 s on one H100.", "dielectric-dependent r²SCAN hybrid single point of the defect in the dipole's cell, with a search for lower electronic states, in our DFT code (576 atoms): 46 s on one H100.", "dielectric-dependent r²SCAN hybrid single point of the host alone in the dipole's cell, with a search for lower electronic states, in our DFT code (576 atoms): 48 s on one H100.", "r²SCAN relaxation of the host alone in the perfect supercell, with a search for lower electronic states, in our DFT code (576 atoms): 20 s on one H100.", "r²SCAN relaxation of the defect in the perfect supercell, with a search for lower electronic states, in our DFT code, 3 runs (576 atoms): 20 to 38 s each on one H100.", "HSE06 single point of the defect in the perfect supercell, with a search for lower electronic states, in our DFT code (576 atoms): 42 s on one H100.", "HSE06 single point of the host alone in the perfect supercell, with a search for lower electronic states, in our DFT code (576 atoms): 38 s on one H100.", "dielectric-dependent r²SCAN hybrid single point of the defect in the perfect supercell, with a search for lower electronic states, in our DFT code (576 atoms): 49 s on one H100.", "dielectric-dependent r²SCAN hybrid single point of the host alone in the perfect supercell, with a search for lower electronic states, in our DFT code (576 atoms): 47 s on one H100."]}